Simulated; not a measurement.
{"material": "amorphous Sb₂₄S₅₀Te₂₆", "nominal_atomic_percent": {"S": 50.0, "Sb": 24.0, "Te": 26.0}, "how_its_cells_were_made": "A learned potential (a NEP) cooled 6 melts of about 100 atoms (starting temperature 1200 K) at 0.7 K/ps, under 0.3 GPa, and another, PET-MAD, annealed them. VASP, in r²SCAN+rVV10 without spin, then relaxed each glass's atoms and volume at 0 K. The melts were cooled under a load, which was chosen to bring six trial glasses near their measured densities. So fast a quench leaves more disorder than a real glass has, and the composition may really crystallise or unmix.", "cell": "Number 5 of 6. One cell's values scatter about the glass's.", "atoms_in_the_cell": {"S": 50, "Sb": 24, "Te": 26}, "structure": {"method": "A learned potential's quench, last relaxed in r²SCAN+rVV10 by our DFT code.", "cubic_cell_side_angstrom": 14.363, "positions_angstrom": {"S": [[6.82, 3.94, 2.61], [3.69, 4.77, 1.86], [7.95, 9.9, 10.78], [0.91, 3.44, 7.45], [3.68, 3.39, 5.36], [14.19, 0.22, 8.12], [8.23, 9.68, 2.51], [9.68, 6.36, 13.08], [12.74, 4.15, 13.29], [1.08, 0.73, 4.95], [1.24, 4.19, 11.19], [13.91, 13.99, 2.02], [5.38, 3.87, 1.13], [5.61, 2.41, 8.9], [10.05, 2.54, 5.07], [7.36, 13.16, 3.0], [13.15, 8.81, 9.4], [4.1, 2.7, 12.47], [7.05, 13.68, 10.71], [0.83, 2.21, 10.83], [3.65, 14.27, 10.38], [5.74, 8.67, 13.85], [9.62, 11.8, 8.53], [4.32, 13.45, 5.64], [4.69, 6.85, 5.29], [11.21, 7.38, 1.7], [1.23, 2.69, 0.13], [6.67, 4.95, 11.8], [3.29, 6.41, 12.33], [5.95, 14.13, 14.15], [8.85, 4.03, 8.12], [12.46, 0.64, 13.25], [12.06, 11.36, 11.31], [1.5, 7.58, 8.75], [9.54, 2.79, 13.91], [11.91, 4.78, 4.03], [3.97, 1.11, 2.6], [3.41, 6.81, 8.74], [9.06, 13.72, 14.13], [6.65, 7.52, 8.33], [4.78, 11.04, 1.89], [10.3, 9.95, 13.72], [1.21, 11.35, 9.76], [13.12, 7.97, 12.86], [3.89, 9.71, 10.82], [0.0, 5.1, 2.09], [10.91, 0.68, 2.43], [5.94, 10.15, 5.04], [3.08, 13.09, 11.98], [14.29, 11.8, 13.56]], "Sb": [[8.74, 1.15, 1.4], [2.75, 13.68, 3.81], [7.72, 1.57, 9.92], [4.07, 10.44, 13.93], [13.19, 11.22, 9.08], [6.56, 3.93, 7.23], [13.2, 2.31, 0.65], [1.42, 9.07, 10.77], [4.62, 8.4, 7.28], [1.97, 1.19, 7.2], [8.27, 11.27, 4.36], [11.72, 13.23, 0.95], [9.34, 12.31, 10.88], [7.2, 12.13, 0.75], [13.54, 2.5, 8.91], [11.33, 8.94, 11.46], [3.73, 4.5, 10.8], [0.6, 5.05, 13.96], [2.43, 2.99, 3.17], [13.04, 6.79, 3.27], [12.32, 9.26, 0.44], [5.82, 8.97, 2.93], [10.26, 4.85, 5.98], [5.21, 7.78, 11.57]], "Te": [[8.22, 5.88, 2.26], [12.37, 5.98, 7.55], [2.81, 12.3, 7.23], [10.9, 14.15, 7.53], [9.18, 5.23, 11.04], [6.52, 2.67, 12.58], [0.32, 13.98, 12.59], [9.14, 7.37, 5.28], [10.99, 0.54, 10.2], [2.19, 10.0, 4.86], [10.37, 4.82, 0.59], [12.89, 12.11, 5.02], [12.12, 5.45, 10.2], [0.76, 11.88, 1.51], [2.4, 8.03, 2.84], [10.21, 8.35, 7.63], [12.17, 1.81, 5.95], [7.93, 14.3, 7.06], [5.06, 12.85, 9.04], [11.14, 11.08, 3.16], [3.57, 14.17, 14.19], [2.68, 5.57, 5.54], [6.86, 1.76, 5.37], [1.71, 8.98, 0.36], [7.77, 9.77, 8.41], [14.03, 9.79, 5.96]]}}, "density": {"method": "The volume that VASP's r²SCAN+rVV10 gave after the learned potential's quench.", "known_error": "It was about 4% under the measured density in 32 chalcogenide glasses and films.", "g_per_cm3": 4.4}, "thermal_conductivity": {"method": "Calculated by the harmonic theory of Allen and Feldman, in r²SCAN+rVV10 without spin, by our plane-wave PAW DFT code. That relaxed the cell's atoms again at its volume, to 0.003 eV/Å, and found its force constants by perturbation theory, at 300 eV and Γ. They were interpolated to 4×4×4 wavevectors, with the long-ranged forces of the Born charges. A mode's diffusivity sums its couplings to the others by the heat flux, and we gave that sum's delta function a Gaussian's standard deviation of 0.41 meV, which is four spacings of the lower half of the modes. The modes have Bose–Einstein statistics, and the structure is frozen at every temperature. Anharmonicity, the long free paths of sound waves, any electrons' heat and a film's interfaces are left out.", "known_error": "It usually reads low, and it failed its check on changes. For about 35 chalcogenide glasses and films at room temperature, it gave a median of about 0.75 of the measured value, and 0.6 to 1.15 for eight in ten. Most bulk selenides read about 0.7, as did Ge₂Sb₂Te₅, the best-measured film, while one laboratory's films and two Te-rich glasses mostly read high. It followed the changes among bulk Ge–Ga–Se glasses, but among like tellurides it did worse than assuming none. Other temperatures are unchecked, and many such glasses soften or crystallise below 600 K.", "at_300_k_w_per_m_k": 0.177, "along_x_y_and_z_at_300_k_w_per_m_k": [0.184, 0.182, 0.165], "by_temperature_w_per_m_k": {"100 K": 0.153, "150 K": 0.166, "200 K": 0.172, "250 K": 0.175, "300 K": 0.177, "400 K": 0.179, "500 K": 0.18, "600 K": 0.181}}, "run_times": ["r²SCAN+rVV10 relaxation, perturbation theory with a field and Allen–Feldman sums in our DFT code (100 atoms): 847 s on 16 vCPUs (AMD EPYC)."]}